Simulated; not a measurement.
{"formula": "MgZnW2N4", "space_group": "P-3m1", "property": "relaxed structure and formation energy", "method": {"name": "r²SCAN", "program": "our DFT code", "known_error": "On compounds other than oxides and halides in our tests, it missed measured formation enthalpies by 0.06 eV per atom and volumes by 1.6% on average. Its competing phases and elements may have used any of our builds. Put on one zero, their energies agreed within 0.13 meV per atom in nine of ten, but about one magnetic run in fifty ended in another state."}, "notes": ["A learned potential took the relaxation's first steps, and DFT finished it. No distortion of lower symmetry was looked for, except any that an order of spins or orbitals brings, so the crystal may be unstable against one.", "The values with spin–orbit coupling rest on a further run, with no atom moved. All the others leave it out. In our tests on six compounds, our DFT code and VASP differed by 0.01 eV per atom on average in the coupling's effect on the formation energy.", "The hull is built from a list of measured and predicted phases of these elements, in the same method. Most of those were relaxed by a learned potential and then loosely by DFT, which in a few left the potential's cell as it was.", "In our tests the cohesive energies of 22 transition metals missed by 0.4 eV per atom on average, and a compound carries its elements' errors in proportion.", "A label such as N1 counts that element's sites, in the structure's order.", "The formation energy is relative to hcp Mg, hcp Zn, bcc W and N₂ molecules.", "Our list of phases has no other structure of this formula, so none was compared."], "structure": {"cell": {"a": 2.907, "c": 10.664}, "sites": [["Mg", "1a", 0, 0, 0], ["Zn", "1b", 0, 0, 0.5], ["W", "2d", "1/3", "2/3", 0.2475], ["N", "2d", "1/3", "2/3", 0.6306], ["N", "2d", "1/3", "2/3", 0.874]], "relaxed_in": "r²SCAN", "before_relaxation": {"source": "a calculated one from the Open Quantum Materials Database", "space_group": "P-3m1", "cell": {"a": 2.916, "c": 10.724}, "sites": [["Mg", "1a", 0, 0, 0], ["Zn", "1b", 0, 0, 0.5], ["W", "2d", "1/3", "2/3", 0.2467], ["N", "2d", "1/3", "2/3", 0.6315], ["N", "2d", "1/3", "2/3", 0.8749]]}}, "values": {"formation_energy_eV_per_atom": -0.745, "energy_above_hull_meV_per_atom": 17, "cohesive_energy_eV_per_atom": 5.53, "band_gap_eV": 0.77, "gap_is_direct": false, "least_direct_gap_eV": 2.09, "density_g_per_cm3": 10.93, "volume_Å3_per_atom": 9.75, "magnetic_order": "none", "formation_energy_with_spin_orbit_eV_per_atom": -0.727, "band_gap_with_spin_orbit_eV": 0.76, "least_direct_gap_with_spin_orbit_eV": 1.93, "dimensions_of_bonding": 3, "is_polar": false, "nearest_neighbours_Å": {"W–N": 2.12, "Mg–N": 2.15, "Zn–N": 2.18}, "neighbours": {"Mg": "6 N at 2.15 Å [MgN₆ octahedron, angles 85 to 95°]", "Zn": "6 N at 2.18 Å [ZnN₆ octahedron, angles 84 to 96°]", "W": "6 N at 2.12 Å and 6 W at 2.91 Å [WN₆ trigonal prism]", "N1": "3 W at 2.12 Å and 3 Zn at 2.18 Å", "N2": "3 W at 2.12 Å and 3 Mg at 2.15 Å"}, "shortest_distances_of_other_pairs_Å": {"Mg–Mg": 2.91, "Zn–Zn": 2.91, "Mg–W": 3.13, "Zn–W": 3.17}, "lowest_mixture_of_other_formulas": [{"formula": "MgWN2", "space_group": "P6_3/mmc", "share_of_atoms": 0.5, "formation_energy_eV_per_atom": -1.075, "structure_is_by_analogy": true}, {"formula": "W2N3", "space_group": "Cm", "share_of_atoms": 0.25, "formation_energy_eV_per_atom": -0.562, "structure_is_from": "the Materials Project"}, {"formula": "Zn3WN4", "space_group": "Pmn2_1", "share_of_atoms": 0.2, "formation_energy_eV_per_atom": -0.42, "structure_is_from": "the Materials Project"}, {"formula": "Zn", "share_of_atoms": 0.05}], "energy_above_that_mixture_meV_per_atom": 17}, "notes_on_the_results": {"notes": ["Through its 6 N, Mg shares edges with 6 Mg and 6 W, and corners with 6 W. Through its 6 N, Zn shares edges with 6 Zn and 6 W, and corners with 6 W. Through its 6 N, W shares edges with 3 Mg, 3 Zn and 6 W, and corners with 3 Mg and 3 Zn.", "No moments survive from a start with parallel spins.", "The band gap is indirect, from Γ to a point near k = (0.15, 0.15, 0). The least direct gap lies at a point near k = (0.06, 0.06, 0). Here k is in the reciprocal axes of the conventional cell.", "At its size, the gap in r²SCAN is typically 20 to 40% too narrow, by our tests, and can be under half the real one."]}, "run_times": {"relaxation_and_ground_state": ["The learned potential PET-MAD, first guess at the structure, which DFT may not use (8 atoms): 13 s on 4 vCPUs (AMD EPYC).", "Our DFT code, r²SCAN single point, 4 runs (8 atoms): from 8 s (144 k-points, spin-polarised) to 12 s (784 k-points) on 4 vCPUs (AMD EPYC), summing to 38 s.", "Our DFT code, r²SCAN relaxation (8 atoms, 300 k-points, 6 steps): 11 s on 4 vCPUs (AMD EPYC).", "Our DFT code, r²SCAN single point with band energies, 3 runs (8 atoms, 324 k-points): from 9 s (bands at 36 k-points) to 13 s (bands at 184 k-points) on 4 vCPUs (AMD EPYC), summing to 31 s.", "Our DFT code, r²SCAN+SOC single point with band energies (8 atoms, 225 k-points, bands at 12 k-points): 15 s on 4 vCPUs (AMD EPYC).", "Together these used 7.2 vCPU-minutes."]}}